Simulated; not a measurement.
{"formula": "Zn2GeSiP4", "space_group": "I-4", "property": "point defect", "of": {"defect": "Sb on Ge's site"}, "method": {"name": "HSE06 supercell at one k-point, with the atoms held where r²SCAN left them after a search in PBEsol, and corrected for its size", "program": "VASP 6.6.1, with our DFT code for the band gap and the permittivities, and pydefect 0.10.1 for the correction"}, "notes": ["Charges from +1 to −1 were calculated, in a supercell of 48 atoms whose images lie 10.1 Å apart. There, at one mean-value k-point, away from Γ, VASP relaxed eleven defect structures with PBEsol, and then, with r²SCAN, the best at each charge that the defect held. A relaxation stops, often at its first step in the second functional, once it is predicted to gain under 4 meV more in the first or 8 meV in the second, and that gain is counted. One that runs out of steps may have up to 50 meV left. The size correction (after Kumagai and Oba) uses a static permittivity of 11.7 to 11.9 by axis.", "Only the nearest neighbours are listed, so longer bonds may be left out.", "The remaining notes are on the crystal's structure and ground state.", "The gap in r²SCAN is typically 20 to 30% too narrow, by our tests."], "caution": "Some of these results are doubtful; see the notes after them.", "values": {"host_band_gap_eV": 1.89, "stable_charges": [1, 0, -1], "transition_levels": [{"charges": "+1/0", "above_valence_band_eV": 1.66, "below_conduction_band_eV": 0.22}, {"charges": "0/-1", "above_valence_band_eV": 1.88, "below_conduction_band_eV": 0.01}]}, "structure": {"cell": {"a": 5.413, "c": 10.595}, "sites": [["Zn", "2a", 0, 0, 0], ["Zn", "2c", 0, 0.5, 0.25], ["Ge", "2b", 0, 0, 0.5], ["Si", "2d", 0, 0.5, 0.75], ["P", "8g", 0.2395, 0.2563, 0.6277]], "relaxed_in": "r²SCAN", "starting_structure": "a calculated one from the Open Quantum Materials Database"}, "ground_state": {"method": "r²SCAN", "program": "our DFT code", "energy_above_hull_meV_per_atom": 0, "magnetic_order": "none"}, "notes_on_the_results": {"notes": ["VASP then ran HSE06 on three of the defect's structures and on the perfect cell, with the atoms held. Those are the states that were stable in r²SCAN or might become so, and the hybrid hasn't tested any other charge. The valence-band top is the perfect cell's highest level, moved by r²SCAN's step from its k-point to the true top, and the gap of 1.9 eV is HSE06's by our DFT code.", "As the Fermi level rises through the gap, the defect's charge goes from +1 to 0, then −1. (+1/0) lies 1.66 eV above the valence-band top and 0.22 eV below the conduction-band bottom. (0/−1) lies 1.88 eV above the valence-band top and 0.01 eV below the conduction-band bottom.", "Counting from the valence-band top, the study from r²SCAN's energies, in the same gap, has (+1/0) at 1.51 eV; (0/−1) at 1.81 eV.", "At a charge of +1, it has 4 P at 2.48 Å, where Ge had 4 P at 2.33 Å. At a charge of 0, with one unpaired electron and 76% of the atoms' spin on three P and one Sb, it has 4 P at 2.53 to 2.57 Å, where Ge had 4 P at 2.33 Å. At a charge of −1, it has 4 P at 2.55 to 2.67 Å, where Ge had 4 P at 2.33 Å, and lies 0.4 Å off the site.", "The charge 0 is stable by only 0.11 eV, which is within this method's error, so it may not be stable at all. The level (0/−1) lies so near the conduction-band bottom that the charge −1 may not be stable."], "on_the_method": {"known_error": "Twenty donors' levels were 0.13 eV from measured ones on average, but the eight deeper than 0.1 eV were 0.3 off and the worst 1.2."}}, "run_times": {"this_property": ["Our DFT code, r²SCAN single point (8 atoms, 75 k-points): 7 s on 4 vCPUs (AMD EPYC).", "Our DFT code, HSE06 single point with band energies, 2 runs (8 atoms, 5×5×5 k-mesh): 62 s (bands at 1 k-point) and 91 s (bands at 3 k-points) on 16 vCPUs (AMD EPYC).", "Our DFT code, r²SCAN single point with band energies (8 atoms, 128 k-points, bands at 4 k-points): 10 s on 4 vCPUs (AMD EPYC).", "Our DFT code, r²SCAN DFPT Γ-point phonons, permittivity and Born charges with their ground state (8 atoms, 5×5×5 k-mesh, further k-points of its own for the field's response): 27 s on 16 vCPUs (AMD EPYC).", "pydefect, finite-size charge corrections, 15 runs: 2 to 3 s each on 4 vCPUs, summing to 31 s.", "Its runs, timed or not, include those on the perfect crystal, and the semilocal search for the defect's structures."]}}